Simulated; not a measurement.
{"formula": "AgGa3Al4", "space_group": "Imm2", "property": "electric field gradients and quadrupole couplings", "method": {"name": "r²SCAN", "program": "dft", "known_error": "In our tests on 74 crystals, 83 quadrupole couplings of various elements lay typically 10% from the measured ones, and within 25% four times in five, though small ones can be far off."}, "notes": ["The gradients are for atoms at rest. Vzz is the tensor's principal value of largest size. A coupling is the size of eQVzz/h, for the isotope's tabulated quadrupole moment Q (Stone, IAEA, INDC(NDS)-0833, 2021). A site's number counts its element's sites in the structure's order."], "caution": "Some of these results are doubtful; see the notes after them.", "values": {"sites": {"Ag": {"Vzz_1e21_V_per_m2": -2.31, "asymmetry": 0.86}, "Ga1": {"Vzz_1e21_V_per_m2": null}, "Ga2": {"Vzz_1e21_V_per_m2": 3.4, "asymmetry": 0.3, "isotope": "69Ga", "quadrupole_coupling_size_MHz": 14.1, "highest_NQR_line_MHz": 7.14}, "Al1": {"Vzz_1e21_V_per_m2": -0.95, "asymmetry": 0.29, "Vzz_axis": "along a (towards a neighbouring Al)", "isotope": "27Al", "quadrupole_coupling_size_MHz": 3.37, "highest_NQR_line_MHz": 0.996}, "Al2": {"Vzz_1e21_V_per_m2": -0.74, "asymmetry": 0.52, "Vzz_axis": "towards a neighbouring Ga", "isotope": "27Al", "quadrupole_coupling_size_MHz": 2.62, "highest_NQR_line_MHz": 0.749}}}, "structure": {"cell": {"a": 5.574, "b": 9.367, "c": 5.343}, "sites": [["Ag", "2a", 0, 0, 0], ["Ga", "2b", 0, 0.5, 0.4765], ["Ga", "4d", 0, 0.2166, 0.6501], ["Al", "4c", 0.2549, 0, 0.4316], ["Al", "4d", 0, 0.2711, 0.1506]], "relaxed_in": "r²SCAN", "starting_structure": "a calculated one from the Alexandria database"}, "ground_state": {"method": "r²SCAN", "program": "dft", "energy_above_hull_meV_per_atom": 129, "magnetic_order": "none"}, "notes_on_the_results": {"notes": ["In 10²¹ V/m², Vzz comes out as +0.47 (asymmetry 0.36) at Ga1. That isn't given as a value, since it changes much with the k-points.", "By Löwdin's projections, Al1's p orbital along the axis of Vzz holds 0.68 electrons, and the two across it 0.65 each on average; Al2's p orbital along the axis of Vzz holds 0.71 electrons, and the two across it 0.63 each on average. These counts move charge from anions to cations, so they compare only between sites with like neighbours, and to about 0.03 electron. In our tests an imbalance of under 0.2 electron followed the gradient poorly.", "At Ag and Ga2, a coarser mesh of k-points may change the gradient by up to a quarter, or by 0.04 × 10²¹ V/m² where it is small.", "Where the asymmetry is near 1, Vzz's sign and axis say little."]}, "run_times": {"this_property": ["r²SCAN single point with electric field gradients, 2 runs (8 atoms): 7 s (1,440 k-points) and 30 s (15×15×15 k-mesh) on 16 vCPUs.", "r²SCAN single point (8 atoms, 9×9×9 k-mesh): 39 s on 4 vCPUs (Intel Xeon).", "Together these used 12 vCPU-minutes."]}}